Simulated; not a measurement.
{"formula": "ZrIrCu2", "space_group": "I4/mmm", "property": "relaxed structure and formation energy", "method": {"name": "r²SCAN", "program": "our DFT code", "known_error": "On alloys and other crystals with few anions or none in our tests, it missed measured formation enthalpies by 0.05 eV per atom and volumes by 1.5% on average. Its competing phases and elements may have used any of our builds. Put on one zero, their energies agreed within 0.13 meV per atom in nine of ten, but about one magnetic run in fifty ended in another state."}, "notes": ["A learned potential took the relaxation's first steps, and DFT finished it. No distortion of lower symmetry was looked for, except any that an order of spins or orbitals brings, so the crystal may be unstable against one.", "The values with spin–orbit coupling rest on a further run, with no atom moved. All the others leave it out. In our tests on six compounds, our DFT code and VASP differed by 0.01 eV per atom on average in the coupling's effect on the formation energy.", "The hull is built from a list of measured and predicted phases of these elements, in the same method. Most of those were relaxed by a learned potential and then loosely by DFT, which in a few left the potential's cell as it was.", "In our tests the cohesive energies of 22 transition metals missed by 0.4 eV per atom on average, and a compound carries its elements' errors in proportion.", "The states at the Fermi level are averaged over about 0.1 eV.", "The formation energy is relative to ω-Zr (lower in r²SCAN than its usual form), fcc Ir and fcc Cu.", "Our list of phases has no other structure of this formula, so none was compared."], "values": {"formation_energy_eV_per_atom": -0.432, "energy_above_hull_meV_per_atom": 55, "cohesive_energy_eV_per_atom": 5.58, "band_gap_eV": 0.0, "states_at_fermi_level_per_eV_per_atom": 0.32, "unenhanced_sommerfeld_coefficient_mJ_per_K2_per_mol_of_atoms": 0.75, "density_g_per_cm3": 11.7, "volume_Å3_per_atom": 14.57, "magnetic_order": "none", "formation_energy_with_spin_orbit_eV_per_atom": -0.421, "band_gap_with_spin_orbit_eV": 0.0, "states_at_fermi_level_with_spin_orbit_per_eV_per_atom": 0.33, "dimensions_of_bonding": 3, "is_polar": false, "nearest_neighbours_Å": {"Cu–Cu": 2.69, "Zr–Ir": 2.69}, "neighbours": {"Zr": "4 Ir at 2.69 Å and 8 Cu at 2.77 Å [cuboctahedron]", "Ir": "4 Zr at 2.69 Å and 8 Cu at 2.77 Å [cuboctahedron]", "Cu": "4 Cu at 2.69 Å, 4 Zr at 2.77 Å and 4 Ir at 2.77 Å [cuboctahedron]"}, "shortest_distances_of_other_pairs_Å": {"Zr–Zr": 3.8, "Ir–Ir": 3.8}, "lowest_mixture_of_other_formulas": [{"formula": "ZrIrCu", "space_group": "Cmcm", "share_of_atoms": 0.75, "formation_energy_eV_per_atom": -0.649, "structure_is_from": "Alexandria"}, {"formula": "Cu", "share_of_atoms": 0.25}], "energy_above_that_mixture_meV_per_atom": 55}, "structure": {"cell": {"a": 3.801, "c": 8.067}, "sites": [["Zr", "2a", 0, 0, 0], ["Ir", "2b", 0, 0, 0.5], ["Cu", "4d", 0, 0.5, 0.25]], "relaxed_in": "r²SCAN", "before_relaxation": {"source": "a calculated one from the Alexandria database", "space_group": "I4/mmm", "cell": {"a": 3.843, "c": 8.131}, "sites": [["Zr", "2a", 0, 0, 0], ["Ir", "2b", 0, 0, 0.5], ["Cu", "4d", 0, 0.5, 0.25]]}}, "notes_on_the_results": {"notes": ["No lower state came from starting with parallel spins."]}, "run_times": {"relaxation_and_ground_state": ["The learned potential PET-MAD, first guess at the structure, which DFT may not use (4 atoms): 14 s on 4 vCPUs (AMD EPYC).", "Our DFT code, r²SCAN single point, 4 runs (4 atoms): from 5 s (600 k-points, light settings) to 7 s (600 k-points, spin-polarised, light settings) on 4 vCPUs (AMD EPYC), summing to 25 s.", "Our DFT code, r²SCAN relaxation (4 atoms, 600 k-points, 6 steps): 10 s on 4 vCPUs (AMD EPYC).", "Our DFT code, r²SCAN relaxation (4 atoms, 3,888 k-points, 8 steps): 17 s on 16 vCPUs (AMD EPYC).", "Our DFT code, r²SCAN single point with band energies (4 atoms, 800 k-points, bands at 301 k-points): 14 s on 4 vCPUs (AMD EPYC).", "Our DFT code, r²SCAN single point with density of states (4 atoms, 3,087 k-points): 19 s on 4 vCPUs (AMD EPYC).", "Our DFT code, r²SCAN+SOC single point with density of states (4 atoms, 3,087 k-points): 19 s on 16 vCPUs (AMD EPYC).", "Together these used 15 vCPU-minutes."]}}